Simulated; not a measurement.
{"material": "amorphous Zr₀.₇Nb₀.₃O₁.₃₁N₀.₅₆ on GaN", "family": "amorphous insulators on GaN and silicon carbide", "design": {"channel": "GaN", "host": "Zr", "guest": "Nb", "share": 0.3, "nitrogen": 0.3}, "what": "one periodic stack of amorphous Zr₀.₇Nb₀.₃O₁.₃₁N₀.₅₆ and GaN(0001), with two interfaces", "formula": "Ga120Nb11Zr26H18N143O54", "method": "Quenched from the melt with the learned potential PET-MAD, and partly relaxed in r²SCAN with the channel's inner planes held. The barriers use this stack's line-up, HSE06 edges for the channel, and dielectric-dependent PBE0 edges for the vibrating glass. The channel is two mirrored halves, whose backs are capped with hydrogen and face each other across a gap.", "check_against_measurements": {"summary": "Barriers for holes were compared with 18 photoemission values from three groups, mostly of simple oxides on GaN. A change of insulator within one group's values was 0.63 eV off, against 1.03 eV for predicting no change, but among the metal oxides alone it was hardly better than predicting no change. Barriers for electrons failed the same check (1.6 eV off, no better than no change), and oxynitrides, the interface's own dipole and the other properties are unchecked.", "properties": {"barrier for holes": {"bar": "missed, with an error in a change of 0.63 eV, where 0.5 was allowed and predicting no change gives 1.03", "least_change_taken_as_resolved": "0.65 eV"}}, "failed": {"barrier for electrons": "an error in a change of 1.63 eV, against a bar of 0.50 and 1.60 for predicting no change"}}, "known_limit": "Against 12 measured cases on GaN and SiC, ten of this method's conduction edges were within about 0.8 eV, as often high as low. MgO's was about 3 eV too low, and that of an oxide of Al and Ti 1.5 eV too high. So a change in the barrier for electrons between insulators was no better than predicting none.", "caveats": ["By our own rule, a cell is partly crystallised if its cations' strongest Bragg peak is over half a perfect crystal's. Glassy ones have 0.15 to 0.4 of it, and some lie between.", "The hybrid's gaps of these glasses can miss those of real films by about 2 eV either way. Silica's is 9.9 eV against a measured 8.9 (Afanas'ev and Stesmans, 2000), and MgO's barriers on GaN are 2.3 eV for holes and 0.1 for electrons, against a measured 1.2 and 2.8 (Supardan and colleagues, 2019)."], "against_photoemission": "This very pair wasn't compared. In the check's ZrO₂ on GaN, the insulator's conduction edge over the channel's valence edge is 0.32 eV below one group's measured value, and the barrier for holes is 0.75 eV above one group's measured value. Nitrogen moves the valence edge, and this design may miss by another amount.", "quench_ps": 13.8, "partly_crystallised": false, "strongest_bragg_peak_of_the_cations": 0.297, "barriers_ev": {"electrons": -0.08, "holes": 0.344}, "r2scan_gap_at_one_k_point_ev": 2.112, "largest_force_left_ev_angstrom": 0.264, "structure_from_learned_potential": {"lattice_angstrom": [[9.567, 5.524, 0.0], [-9.567, 5.524, 0.0], [0.0, 0.0, 44.552]], "sites_fractional": [["Ga", 0.0038, 0.5086, 0.629], ["Ga", 0.1716, 0.8404, 0.6313], ["Ga", 0.0048, 0.007, 0.6312], ["Ga", 0.1702, 0.3373, 0.6271], ["Ga", 0.3333, 0.6727, 0.628], ["Ga", 0.3399, 0.1703, 0.631], ["Ga", 0.5046, 0.507, 0.631], ["Ga", 0.6694, 0.8393, 0.6289], ["Ga", 0.5029, 0.0033, 0.6264], ["Ga", 0.6683, 0.3411, 0.6298], ["Ga", 0.8381, 0.678, 0.6317], ["Ga", 0.8377, 0.1724, 0.6292], ["N", 0.1686, 0.6745, 0.6147], ["N", 0.3356, 0.0039, 0.6146], ["N", 0.1733, 0.1706, 0.6155], ["N", 0.3379, 0.5062, 0.6153], ["N", 0.502, 0.8349, 0.6141], ["N", 0.5018, 0.3396, 0.6156], ["N", 0.6698, 0.6721, 0.6158], ["N", 0.8376, 0.0057, 0.6154], ["N", 0.6715, 0.1752, 0.6155], ["N", 0.8348, 0.508, 0.6159], ["N", 0.0051, 0.8402, 0.6161], ["N", 0.0022, 0.3393, 0.6154], ["Ga", 0.1668, 0.6682, 0.5712], ["Ga", 0.3325, 0.0001, 0.5713], ["Ga", 0.1676, 0.1662, 0.5717], ["Ga", 0.3348, 0.501, 0.5714], ["Ga", 0.5004, 0.8329, 0.5707], ["Ga", 0.4998, 0.3339, 0.5718], ["Ga", 0.6673, 0.6669, 0.5719], ["Ga", 0.8343, 0.0005, 0.5716], ["Ga", 0.6678, 0.1686, 0.5713], ["Ga", 0.8333, 0.5015, 0.5719], ["Ga", 0.0007, 0.8339, 0.5722], ["Ga", 0.9999, 0.3342, 0.5713], ["N", 0.0, 0.5, 0.5571], ["N", 0.1667, 0.8333, 0.5571], ["N", 0.0, 0.0, 0.5571], ["N", 0.1667, 0.3333, 0.5571], ["N", 0.3333, 0.6667, 0.5571], ["N", 0.3333, 0.1667, 0.5571], ["N", 0.5, 0.5, 0.5571], ["N", 0.6667, 0.8333, 0.5571], ["N", 0.5, 0.0, 0.5571], ["N", 0.6667, 0.3333, 0.5571], ["N", 0.8333, 0.6667, 0.5571], ["N", 0.8333, 0.1667, 0.5571], ["Ga", 0.0, 0.5, 0.5132], ["Ga", 0.1667, 0.8333, 0.5132], ["Ga", 0.0, 0.0, 0.5132], ["Ga", 0.1667, 0.3333, 0.5132], ["Ga", 0.3333, 0.6667, 0.5132], ["Ga", 0.3333, 0.1667, 0.5132], ["Ga", 0.5, 0.5, 0.5132], ["Ga", 0.6667, 0.8333, 0.5132], ["Ga", 0.5, 0.0, 0.5132], ["Ga", 0.6667, 0.3333, 0.5132], ["Ga", 0.8333, 0.6667, 0.5132], ["Ga", 0.8333, 0.1667, 0.5132], ["N", 0.1667, 0.6667, 0.4988], ["N", 0.3333, 1.0, 0.4988], ["N", 0.1667, 0.1667, 0.4988], ["N", 0.3333, 0.5, 0.4988], ["N", 0.5, 0.8333, 0.4988], ["N", 0.5, 0.3333, 0.4988], ["N", 0.6667, 0.6667, 0.4988], ["N", 0.8333, 1.0, 0.4988], ["N", 0.6667, 0.1667, 0.4988], ["N", 0.8333, 0.5, 0.4988], ["N", 0.0, 0.8333, 0.4988], ["N", 1.0, 0.3333, 0.4988], ["Ga", 0.1667, 0.6667, 0.4549], ["Ga", 0.3333, 1.0, 0.4549], ["Ga", 0.1667, 0.1667, 0.4549], ["Ga", 0.3333, 0.5, 0.4549], ["Ga", 0.5, 0.8333, 0.4549], ["Ga", 0.5, 0.3333, 0.4549], ["Ga", 0.6667, 0.6667, 0.4549], ["Ga", 0.8333, 1.0, 0.4549], ["Ga", 0.6667, 0.1667, 0.4549], ["Ga", 0.8333, 0.5, 0.4549], ["Ga", 0.0, 0.8333, 0.4549], ["Ga", 1.0, 0.3333, 0.4549], ["N", 0.0, 0.5, 0.4405], ["N", 0.1667, 0.8333, 0.4405], ["N", 0.0, 0.0, 0.4405], ["N", 0.1667, 0.3333, 0.4405], ["N", 0.3333, 0.6667, 0.4405], ["N", 0.3333, 0.1667, 0.4405], ["N", 0.5, 0.5, 0.4405], ["N", 0.6667, 0.8333, 0.4405], ["N", 0.5, 0.0, 0.4405], ["N", 0.6667, 0.3333, 0.4405], ["N", 0.8333, 0.6667, 0.4405], ["N", 0.8333, 0.1667, 0.4405], ["Ga", 0.0, 0.5, 0.3966], ["Ga", 0.1667, 0.8333, 0.3966], ["Ga", 0.0, 0.0, 0.3966], ["Ga", 0.1667, 0.3333, 0.3966], ["Ga", 0.3333, 0.6667, 0.3966], ["Ga", 0.3333, 0.1667, 0.3966], ["Ga", 0.5, 0.5, 0.3966], ["Ga", 0.6667, 0.8333, 0.3966], ["Ga", 0.5, 0.0, 0.3966], ["Ga", 0.6667, 0.3333, 0.3966], ["Ga", 0.8333, 0.6667, 0.3966], ["Ga", 0.8333, 0.1667, 0.3966], ["N", 0.1667, 0.6667, 0.3822], ["N", 0.3333, 1.0, 0.3822], ["N", 0.1667, 0.1667, 0.3822], ["N", 0.3333, 0.5, 0.3822], ["N", 0.5, 0.8333, 0.3822], ["N", 0.5, 0.3333, 0.3822], ["N", 0.6667, 0.6667, 0.3822], ["N", 0.8333, 1.0, 0.3822], ["N", 0.6667, 0.1667, 0.3822], ["N", 0.8333, 0.5, 0.3822], ["N", 0.0, 0.8333, 0.3822], ["N", 1.0, 0.3333, 0.3822], ["H", 0.3333, 1.0, 0.3593], ["H", 0.1667, 0.1667, 0.3593], ["H", 0.3333, 0.5, 0.3593], ["H", 0.5, 0.8333, 0.3593], ["H", 0.6667, 0.6667, 0.3593], ["H", 0.6667, 0.1667, 0.3593], ["H", 0.8333, 0.5, 0.3593], ["H", 0.0, 0.8333, 0.3593], ["H", 1.0, 0.3333, 0.3593], ["Ga", 0.9998, 0.4989, 0.0008], ["Ga", 0.1625, 0.8326, 0.9965], ["Ga", 0.0003, 0.9978, 0.9997], ["Ga", 0.1692, 0.3326, 0.9978], ["Ga", 0.3313, 0.6643, 0.9995], ["Ga", 0.3325, 0.1658, 0.9977], ["Ga", 0.5, 0.5003, 0.0033], ["Ga", 0.666, 0.8282, 0.0001], ["Ga", 0.5015, 0.001, 0.9987], ["Ga", 0.6644, 0.3317, 0.0029], ["Ga", 0.8309, 0.6653, 0.9999], ["Ga", 0.8327, 0.1625, 0.0012], ["N", 0.1658, 0.6684, 0.0137], ["N", 0.332, 0.9985, 0.0124], ["N", 0.1659, 0.1661, 0.0136], ["N", 0.3312, 0.4999, 0.0147], ["N", 0.4988, 0.8321, 0.0132], ["N", 0.4957, 0.3302, 0.0151], ["N", 0.6667, 0.6644, 0.0162], ["N", 0.8335, 0.9967, 0.0146], ["N", 0.6664, 0.1628, 0.0153], ["N", 0.8341, 0.4995, 0.0147], ["N", 0.9992, 0.8316, 0.0139], ["N", 0.0013, 0.3315, 0.0133], ["Ga", 0.167, 0.6679, 0.0577], ["Ga", 0.333, 0.9998, 0.057], ["Ga", 0.1669, 0.1669, 0.0575], ["Ga", 0.3324, 0.5001, 0.0583], ["Ga", 0.4999, 0.8333, 0.0576], ["Ga", 0.4986, 0.3321, 0.0587], ["Ga", 0.6673, 0.6668, 0.059], ["Ga", 0.8337, 0.9992, 0.0582], ["Ga", 0.6663, 0.1652, 0.0587], ["Ga", 0.8339, 0.5006, 0.0585], ["Ga", 0.0004, 0.8332, 0.0577], ["Ga", 0.0008, 0.3331, 0.0578], ["N", 0.0, 0.5, 0.0727], ["N", 0.1667, 0.8333, 0.0727], ["N", 0.0, 0.0, 0.0727], ["N", 0.1667, 0.3333, 0.0727], ["N", 0.3333, 0.6667, 0.0727], ["N", 0.3333, 0.1667, 0.0727], ["N", 0.5, 0.5, 0.0727], ["N", 0.6667, 0.8333, 0.0727], ["N", 0.5, 0.0, 0.0727], ["N", 0.6667, 0.3333, 0.0727], ["N", 0.8333, 0.6667, 0.0727], ["N", 0.8333, 0.1667, 0.0727], ["Ga", 0.0, 0.5, 0.1166], ["Ga", 0.1667, 0.8333, 0.1166], ["Ga", 0.0, 0.0, 0.1166], ["Ga", 0.1667, 0.3333, 0.1166], ["Ga", 0.3333, 0.6667, 0.1166], ["Ga", 0.3333, 0.1667, 0.1166], ["Ga", 0.5, 0.5, 0.1166], ["Ga", 0.6667, 0.8333, 0.1166], ["Ga", 0.5, 0.0, 0.1166], ["Ga", 0.6667, 0.3333, 0.1166], ["Ga", 0.8333, 0.6667, 0.1166], ["Ga", 0.8333, 0.1667, 0.1166], ["N", 0.1667, 0.6667, 0.131], ["N", 0.3333, 1.0, 0.131], ["N", 0.1667, 0.1667, 0.131], ["N", 0.3333, 0.5, 0.131], ["N", 0.5, 0.8333, 0.131], ["N", 0.5, 0.3333, 0.131], ["N", 0.6667, 0.6667, 0.131], ["N", 0.8333, 1.0, 0.131], ["N", 0.6667, 0.1667, 0.131], ["N", 0.8333, 0.5, 0.131], ["N", 0.0, 0.8333, 0.131], ["N", 1.0, 0.3333, 0.131], ["Ga", 0.1667, 0.6667, 0.1749], ["Ga", 0.3333, 1.0, 0.1749], ["Ga", 0.1667, 0.1667, 0.1749], ["Ga", 0.3333, 0.5, 0.1749], ["Ga", 0.5, 0.8333, 0.1749], ["Ga", 0.5, 0.3333, 0.1749], ["Ga", 0.6667, 0.6667, 0.1749], ["Ga", 0.8333, 1.0, 0.1749], ["Ga", 0.6667, 0.1667, 0.1749], ["Ga", 0.8333, 0.5, 0.1749], ["Ga", 0.0, 0.8333, 0.1749], ["Ga", 1.0, 0.3333, 0.1749], ["N", 0.0, 0.5, 0.1893], ["N", 0.1667, 0.8333, 0.1893], ["N", 0.0, 0.0, 0.1893], ["N", 0.1667, 0.3333, 0.1893], ["N", 0.3333, 0.6667, 0.1893], ["N", 0.3333, 0.1667, 0.1893], ["N", 0.5, 0.5, 0.1893], ["N", 0.6667, 0.8333, 0.1893], ["N", 0.5, 0.0, 0.1893], ["N", 0.6667, 0.3333, 0.1893], ["N", 0.8333, 0.6667, 0.1893], ["N", 0.8333, 0.1667, 0.1893], ["Ga", 0.0, 0.5, 0.2332], ["Ga", 0.1667, 0.8333, 0.2332], ["Ga", 0.0, 0.0, 0.2332], ["Ga", 0.1667, 0.3333, 0.2332], ["Ga", 0.3333, 0.6667, 0.2332], ["Ga", 0.3333, 0.1667, 0.2332], ["Ga", 0.5, 0.5, 0.2332], ["Ga", 0.6667, 0.8333, 0.2332], ["Ga", 0.5, 0.0, 0.2332], ["Ga", 0.6667, 0.3333, 0.2332], ["Ga", 0.8333, 0.6667, 0.2332], ["Ga", 0.8333, 0.1667, 0.2332], ["N", 0.1667, 0.6667, 0.2476], ["N", 0.3333, 1.0, 0.2476], ["N", 0.1667, 0.1667, 0.2476], ["N", 0.3333, 0.5, 0.2476], ["N", 0.5, 0.8333, 0.2476], ["N", 0.5, 0.3333, 0.2476], ["N", 0.6667, 0.6667, 0.2476], ["N", 0.8333, 1.0, 0.2476], ["N", 0.6667, 0.1667, 0.2476], ["N", 0.8333, 0.5, 0.2476], ["N", 0.0, 0.8333, 0.2476], ["N", 1.0, 0.3333, 0.2476], ["H", 0.3333, 1.0, 0.2704], ["H", 0.1667, 0.1667, 0.2704], ["H", 0.3333, 0.5, 0.2704], ["H", 0.5, 0.8333, 0.2704], ["H", 0.6667, 0.6667, 0.2704], ["H", 0.6667, 0.1667, 0.2704], ["H", 0.8333, 0.5, 0.2704], ["H", 0.0, 0.8333, 0.2704], ["H", 1.0, 0.3333, 0.2704], ["N", 0.9237, 0.2562, 0.7957], ["N", 0.5389, 0.4611, 0.9063], ["Nb", 0.0905, 0.2449, 0.803], ["O", 0.195, 0.7269, 0.8004], ["O", 0.0032, 0.5335, 0.6698], ["Nb", 0.6842, 0.4078, 0.8882], ["O", 0.0366, 0.8176, 0.8957], ["Zr", 0.2508, 0.5647, 0.8223], ["O", 0.9816, 0.7406, 0.8385], ["N", 0.3156, 0.1756, 0.9547], ["N", 0.1977, 0.4329, 0.782], ["O", 0.6685, 0.9091, 0.7259], ["O", 0.6665, 0.3034, 0.7886], ["O", 0.3033, 0.6545, 0.6698], ["Nb", 0.6696, 0.0266, 0.6919], ["O", 0.0161, 0.5062, 0.9579], ["O", 0.8346, 0.1598, 0.6722], ["O", 0.9268, 0.1739, 0.7338], ["N", 0.3213, 0.0494, 0.7338], ["O", 0.6906, 0.8252, 0.778], ["Zr", 0.8618, 0.9724, 0.7564], ["O", 0.9966, 0.0442, 0.9004], ["Zr", 0.3421, 0.8349, 0.9328], ["N", 0.9331, 0.512, 0.7825], ["N", 0.149, 0.8323, 0.953], ["O", 0.7448, 0.3684, 0.8524], ["Nb", 0.6703, 0.6521, 0.9358], ["N", 0.3465, 0.809, 0.7237], ["Zr", 0.6253, 0.6722, 0.8116], ["Zr", 0.4207, 0.0946, 0.8687], ["N", 0.1553, 0.6458, 0.9066], ["Zr", 0.8334, 0.7639, 0.8695], ["O", 0.8176, 0.1391, 0.9591], ["O", 0.7354, 0.0613, 0.903], ["N", 0.8413, 0.704, 0.6748], ["Nb", 0.2028, 0.0382, 0.7657], ["O", 0.0572, 0.5281, 0.8413], ["Zr", 0.679, 0.7057, 0.7], ["O", 0.3569, 0.0495, 0.792], ["O", 0.8081, 0.6091, 0.8993], ["O", 0.308, 0.6607, 0.9573], ["Zr", 0.6222, 0.9001, 0.8767], ["Zr", 0.4233, 0.4294, 0.868], ["O", 0.5364, 0.9756, 0.7779], ["O", 0.5069, 0.0018, 0.9556], ["O", 0.5355, 0.5031, 0.7837], ["Zr", 0.5001, 0.3461, 0.6984], ["N", 0.5046, 0.5167, 0.6748], ["Nb", 0.1474, 0.49, 0.9313], ["Nb", 0.7284, 0.4668, 0.7631], ["O", 0.4643, 0.6115, 0.7307], ["N", 0.8183, 0.6495, 0.9572], ["Zr", 0.0702, 0.1869, 0.7007], ["Zr", 0.1548, 0.0052, 0.9267], ["Zr", 0.3916, 0.8947, 0.8145], ["Zr", 0.019, 0.8703, 0.7002], ["O", 0.5038, 0.5048, 0.961], ["Zr", 0.4925, 0.7984, 0.7531], ["O", 0.2818, 0.4431, 0.8997], ["Zr", 0.1462, 0.7413, 0.8656], ["Zr", 0.322, 0.5083, 0.6937], ["Nb", 0.3701, 0.0038, 0.6939], ["O", 1.0, 0.0457, 0.7905], ["Zr", 0.6897, 0.1952, 0.9356], ["N", 0.8171, 0.3992, 0.7335], ["O", 0.4642, 0.2838, 0.8536], ["O", 0.1725, 0.3414, 0.6689], ["O", 0.298, 0.3276, 0.7178], ["O", 0.0116, 0.3345, 0.9081], ["N", 0.38, 0.1648, 0.6733], ["N", 0.6791, 0.8075, 0.9584], ["O", 0.6685, 0.8518, 0.6711], ["O", 0.0016, 0.9991, 0.9572], ["Nb", 0.0093, 0.7072, 0.7968], ["N", 0.1464, 0.4973, 0.7204], ["O", 0.432, 0.5675, 0.837], ["O", 0.6719, 0.5857, 0.8499], ["O", 0.323, 0.7399, 0.849], ["O", 0.5863, 0.1054, 0.7195], ["O", 0.8104, 0.3994, 0.9147], ["O", 0.2685, 0.2085, 0.8983], ["O", 0.2541, 0.229, 0.7811], ["O", 0.6515, 0.3023, 0.9631], ["O", 0.671, 0.3699, 0.672], ["O", 0.6904, 0.5424, 0.7225], ["Zr", 0.1043, 0.2467, 0.8868], ["O", 0.7255, 0.844, 0.8428], ["Zr", 0.8275, 0.9799, 0.9337], ["Zr", 0.3618, 0.4198, 0.7612], ["N", 0.1593, 0.3131, 0.8424], ["O", 0.4248, 0.7163, 0.7952], ["O", 0.0773, 0.0501, 0.7317], ["O", 0.5228, 0.3197, 0.7443], ["N", 0.7275, 0.8035, 0.9023], ["Zr", 0.5199, 0.1391, 0.7607], ["Nb", 0.182, 0.6773, 0.7037], ["Nb", 0.3559, 0.3464, 0.9367], ["O", 0.0216, 0.6875, 0.7183], ["O", 0.7959, 0.6385, 0.7888], ["O", 0.5695, 0.207, 0.9008], ["N", 0.2066, 0.368, 0.9553], ["N", 0.0652, 0.851, 0.7698], ["N", 0.1961, 0.8585, 0.6753], ["Zr", 0.8735, 0.3827, 0.8196], ["O", 0.2635, 0.9368, 0.8445], ["O", 0.4611, 0.813, 0.9019], ["O", 0.3087, 0.9685, 0.9036], ["Zr", 0.9781, 0.6524, 0.9304], ["Zr", 0.8467, 0.5195, 0.6954], ["Zr", 0.9837, 0.3832, 0.7522], ["N", 0.5163, 0.9885, 0.6683], ["N", 0.0204, 0.0252, 0.6734], ["O", 0.847, 0.824, 0.7277], ["O", 0.5361, 0.0132, 0.8484]]}, "structure_after_r2scan": {"lattice_angstrom": [[9.567, 5.524, 0.0], [-9.567, 5.524, 0.0], [0.0, 0.0, 44.552]], "sites_fractional": [["Ga", 0.0023, 0.5049, 0.6289], ["Ga", 0.1702, 0.8373, 0.6317], ["Ga", 0.0036, 0.0036, 0.6315], ["Ga", 0.1678, 0.3332, 0.6272], ["Ga", 0.3315, 0.6689, 0.6284], ["Ga", 0.3387, 0.1668, 0.6311], ["Ga", 0.5027, 0.5032, 0.6314], ["Ga", 0.6676, 0.8358, 0.6294], ["Ga", 0.5017, 0.9998, 0.627], ["Ga", 0.6668, 0.3376, 0.6298], ["Ga", 0.8361, 0.675, 0.632], ["Ga", 0.8356, 0.1685, 0.6297], ["N", 0.1675, 0.6716, 0.6149], ["N", 0.3347, 0.0005, 0.6148], ["N", 0.1718, 0.1675, 0.6155], ["N", 0.3357, 0.5028, 0.6155], ["N", 0.5004, 0.8313, 0.6144], ["N", 0.5007, 0.3367, 0.6157], ["N", 0.668, 0.6693, 0.616], ["N", 0.8358, 0.0024, 0.6157], ["N", 0.6703, 0.1718, 0.6157], ["N", 0.8336, 0.5052, 0.616], ["N", 0.0039, 0.8371, 0.6163], ["N", 0.0001, 0.3354, 0.6155], ["Ga", 0.1668, 0.6682, 0.5714], ["Ga", 0.3324, 0.9998, 0.5714], ["Ga", 0.1675, 0.1657, 0.5717], ["Ga", 0.3346, 0.5007, 0.5715], ["Ga", 0.5002, 0.8326, 0.5709], ["Ga", 0.4996, 0.3337, 0.5719], ["Ga", 0.667, 0.6666, 0.5721], ["Ga", 0.8341, 0.0001, 0.5718], ["Ga", 0.6677, 0.1681, 0.5715], ["Ga", 0.833, 0.5013, 0.572], ["Ga", 0.0006, 0.8336, 0.5724], ["Ga", 0.9995, 0.3336, 0.5713], ["N", 0.0, 0.5, 0.5571], ["N", 0.1667, 0.8333, 0.5571], ["N", 0.0, 0.0, 0.5571], ["N", 0.1667, 0.3333, 0.5571], ["N", 0.3333, 0.6667, 0.5571], ["N", 0.3333, 0.1667, 0.5571], ["N", 0.5, 0.5, 0.5571], ["N", 0.6667, 0.8333, 0.5571], ["N", 0.5, 0.0, 0.5571], ["N", 0.6667, 0.3333, 0.5571], ["N", 0.8333, 0.6667, 0.5571], ["N", 0.8333, 0.1667, 0.5571], ["Ga", 0.0, 0.5, 0.5132], ["Ga", 0.1667, 0.8333, 0.5132], ["Ga", 0.0, 0.0, 0.5132], ["Ga", 0.1667, 0.3333, 0.5132], ["Ga", 0.3333, 0.6667, 0.5132], ["Ga", 0.3333, 0.1667, 0.5132], ["Ga", 0.5, 0.5, 0.5132], ["Ga", 0.6667, 0.8333, 0.5132], ["Ga", 0.5, 0.0, 0.5132], ["Ga", 0.6667, 0.3333, 0.5132], ["Ga", 0.8333, 0.6667, 0.5132], ["Ga", 0.8333, 0.1667, 0.5132], ["N", 0.1667, 0.6667, 0.4988], ["N", 0.3333, 1.0, 0.4988], ["N", 0.1667, 0.1667, 0.4988], ["N", 0.3333, 0.5, 0.4988], ["N", 0.5, 0.8333, 0.4988], ["N", 0.5, 0.3333, 0.4988], ["N", 0.6667, 0.6667, 0.4988], ["N", 0.8333, 1.0, 0.4988], ["N", 0.6667, 0.1667, 0.4988], ["N", 0.8333, 0.5, 0.4988], ["N", 0.0, 0.8333, 0.4988], ["N", 1.0, 0.3333, 0.4988], ["Ga", 0.1667, 0.6667, 0.4549], ["Ga", 0.3333, 1.0, 0.4549], ["Ga", 0.1667, 0.1667, 0.4549], ["Ga", 0.3333, 0.5, 0.4549], ["Ga", 0.5, 0.8333, 0.4549], ["Ga", 0.5, 0.3333, 0.4549], ["Ga", 0.6667, 0.6667, 0.4549], ["Ga", 0.8333, 1.0, 0.4549], ["Ga", 0.6667, 0.1667, 0.4549], ["Ga", 0.8333, 0.5, 0.4549], ["Ga", 0.0, 0.8333, 0.4549], ["Ga", 1.0, 0.3333, 0.4549], ["N", 0.0, 0.5, 0.4405], ["N", 0.1667, 0.8333, 0.4405], ["N", 0.0, 0.0, 0.4405], ["N", 0.1667, 0.3333, 0.4405], ["N", 0.3333, 0.6667, 0.4405], ["N", 0.3333, 0.1667, 0.4405], ["N", 0.5, 0.5, 0.4405], ["N", 0.6667, 0.8333, 0.4405], ["N", 0.5, 0.0, 0.4405], ["N", 0.6667, 0.3333, 0.4405], ["N", 0.8333, 0.6667, 0.4405], ["N", 0.8333, 0.1667, 0.4405], ["Ga", 0.0, 0.5, 0.3966], ["Ga", 0.1667, 0.8333, 0.3966], ["Ga", 0.0, 0.0, 0.3966], ["Ga", 0.1667, 0.3333, 0.3966], ["Ga", 0.3333, 0.6667, 0.3966], ["Ga", 0.3333, 0.1667, 0.3966], ["Ga", 0.5, 0.5, 0.3966], ["Ga", 0.6667, 0.8333, 0.3966], ["Ga", 0.5, 0.0, 0.3966], ["Ga", 0.6667, 0.3333, 0.3966], ["Ga", 0.8333, 0.6667, 0.3966], ["Ga", 0.8333, 0.1667, 0.3966], ["N", 0.1667, 0.6667, 0.3822], ["N", 0.3333, 1.0, 0.3822], ["N", 0.1667, 0.1667, 0.3822], ["N", 0.3333, 0.5, 0.3822], ["N", 0.5, 0.8333, 0.3822], ["N", 0.5, 0.3333, 0.3822], ["N", 0.6667, 0.6667, 0.3822], ["N", 0.8333, 1.0, 0.3822], ["N", 0.6667, 0.1667, 0.3822], ["N", 0.8333, 0.5, 0.3822], ["N", 0.0, 0.8333, 0.3822], ["N", 1.0, 0.3333, 0.3822], ["H", 0.3333, 1.0, 0.3593], ["H", 0.1667, 0.1667, 0.3593], ["H", 0.3333, 0.5, 0.3593], ["H", 0.5, 0.8333, 0.3593], ["H", 0.6667, 0.6667, 0.3593], ["H", 0.6667, 0.1667, 0.3593], ["H", 0.8333, 0.5, 0.3593], ["H", 0.0, 0.8333, 0.3593], ["H", 1.0, 0.3333, 0.3593], ["Ga", 0.9967, 0.4976, 0.0001], ["Ga", 0.1598, 0.8319, 0.9966], ["Ga", 0.9968, 0.9969, 1.0], ["Ga", 0.1654, 0.3313, 0.9987], ["Ga", 0.3288, 0.663, 0.9997], ["Ga", 0.3284, 0.1629, 0.9985], ["Ga", 0.4983, 0.4983, 0.0033], ["Ga", 0.6619, 0.8253, 0.0005], ["Ga", 0.4972, 0.9969, 0.0005], ["Ga", 0.6659, 0.3282, 0.0001], ["Ga", 0.8282, 0.6628, 1.0], ["Ga", 0.8272, 0.1602, 0.0005], ["N", 0.163, 0.6665, 0.0135], ["N", 0.3278, 0.9968, 0.0135], ["N", 0.1627, 0.1646, 0.0141], ["N", 0.3301, 0.4987, 0.0149], ["N", 0.4958, 0.8279, 0.0143], ["N", 0.4977, 0.3283, 0.0139], ["N", 0.6645, 0.6621, 0.0162], ["N", 0.83, 0.9953, 0.0145], ["N", 0.6632, 0.161, 0.0153], ["N", 0.8314, 0.4969, 0.0144], ["N", 0.996, 0.8306, 0.0139], ["N", 0.9969, 0.3299, 0.0132], ["Ga", 0.1663, 0.6676, 0.0576], ["Ga", 0.3321, 0.9994, 0.0574], ["Ga", 0.1663, 0.1665, 0.0578], ["Ga", 0.3324, 0.5002, 0.0585], ["Ga", 0.4995, 0.8326, 0.058], ["Ga", 0.4995, 0.3318, 0.058], ["Ga", 0.6672, 0.6666, 0.0591], ["Ga", 0.8332, 0.9993, 0.0582], ["Ga", 0.6661, 0.1657, 0.0585], ["Ga", 0.8331, 0.4998, 0.0581], ["Ga", 0.0, 0.8331, 0.0577], ["Ga", 0.9999, 0.3329, 0.0577], ["N", 0.0, 0.5, 0.0727], ["N", 0.1667, 0.8333, 0.0727], ["N", 0.0, 0.0, 0.0727], ["N", 0.1667, 0.3333, 0.0727], ["N", 0.3333, 0.6667, 0.0727], ["N", 0.3333, 0.1667, 0.0727], ["N", 0.5, 0.5, 0.0727], ["N", 0.6667, 0.8333, 0.0727], ["N", 0.5, 0.0, 0.0727], ["N", 0.6667, 0.3333, 0.0727], ["N", 0.8333, 0.6667, 0.0727], ["N", 0.8333, 0.1667, 0.0727], ["Ga", 0.0, 0.5, 0.1166], ["Ga", 0.1667, 0.8333, 0.1166], ["Ga", 0.0, 0.0, 0.1166], ["Ga", 0.1667, 0.3333, 0.1166], ["Ga", 0.3333, 0.6667, 0.1166], ["Ga", 0.3333, 0.1667, 0.1166], ["Ga", 0.5, 0.5, 0.1166], ["Ga", 0.6667, 0.8333, 0.1166], ["Ga", 0.5, 0.0, 0.1166], ["Ga", 0.6667, 0.3333, 0.1166], ["Ga", 0.8333, 0.6667, 0.1166], ["Ga", 0.8333, 0.1667, 0.1166], ["N", 0.1667, 0.6667, 0.131], ["N", 0.3333, 1.0, 0.131], ["N", 0.1667, 0.1667, 0.131], ["N", 0.3333, 0.5, 0.131], ["N", 0.5, 0.8333, 0.131], ["N", 0.5, 0.3333, 0.131], ["N", 0.6667, 0.6667, 0.131], ["N", 0.8333, 1.0, 0.131], ["N", 0.6667, 0.1667, 0.131], ["N", 0.8333, 0.5, 0.131], ["N", 0.0, 0.8333, 0.131], ["N", 1.0, 0.3333, 0.131], ["Ga", 0.1667, 0.6667, 0.1749], ["Ga", 0.3333, 1.0, 0.1749], ["Ga", 0.1667, 0.1667, 0.1749], ["Ga", 0.3333, 0.5, 0.1749], ["Ga", 0.5, 0.8333, 0.1749], ["Ga", 0.5, 0.3333, 0.1749], ["Ga", 0.6667, 0.6667, 0.1749], ["Ga", 0.8333, 1.0, 0.1749], ["Ga", 0.6667, 0.1667, 0.1749], ["Ga", 0.8333, 0.5, 0.1749], ["Ga", 0.0, 0.8333, 0.1749], ["Ga", 1.0, 0.3333, 0.1749], ["N", 0.0, 0.5, 0.1893], ["N", 0.1667, 0.8333, 0.1893], ["N", 0.0, 0.0, 0.1893], ["N", 0.1667, 0.3333, 0.1893], ["N", 0.3333, 0.6667, 0.1893], ["N", 0.3333, 0.1667, 0.1893], ["N", 0.5, 0.5, 0.1893], ["N", 0.6667, 0.8333, 0.1893], ["N", 0.5, 0.0, 0.1893], ["N", 0.6667, 0.3333, 0.1893], ["N", 0.8333, 0.6667, 0.1893], ["N", 0.8333, 0.1667, 0.1893], ["Ga", 0.0, 0.5, 0.2332], ["Ga", 0.1667, 0.8333, 0.2332], ["Ga", 0.0, 0.0, 0.2332], ["Ga", 0.1667, 0.3333, 0.2332], ["Ga", 0.3333, 0.6667, 0.2332], ["Ga", 0.3333, 0.1667, 0.2332], ["Ga", 0.5, 0.5, 0.2332], ["Ga", 0.6667, 0.8333, 0.2332], ["Ga", 0.5, 0.0, 0.2332], ["Ga", 0.6667, 0.3333, 0.2332], ["Ga", 0.8333, 0.6667, 0.2332], ["Ga", 0.8333, 0.1667, 0.2332], ["N", 0.1667, 0.6667, 0.2476], ["N", 0.3333, 1.0, 0.2476], ["N", 0.1667, 0.1667, 0.2476], ["N", 0.3333, 0.5, 0.2476], ["N", 0.5, 0.8333, 0.2476], ["N", 0.5, 0.3333, 0.2476], ["N", 0.6667, 0.6667, 0.2476], ["N", 0.8333, 1.0, 0.2476], ["N", 0.6667, 0.1667, 0.2476], ["N", 0.8333, 0.5, 0.2476], ["N", 0.0, 0.8333, 0.2476], ["N", 1.0, 0.3333, 0.2476], ["H", 0.3333, 1.0, 0.2704], ["H", 0.1667, 0.1667, 0.2704], ["H", 0.3333, 0.5, 0.2704], ["H", 0.5, 0.8333, 0.2704], ["H", 0.6667, 0.6667, 0.2704], ["H", 0.6667, 0.1667, 0.2704], ["H", 0.8333, 0.5, 0.2704], ["H", 0.0, 0.8333, 0.2704], ["H", 1.0, 0.3333, 0.2704], ["N", 0.911, 0.2348, 0.7961], ["N", 0.5208, 0.4557, 0.9044], ["Nb", 0.0796, 0.2301, 0.804], ["O", 0.1765, 0.7224, 0.8072], ["O", 0.9995, 0.5227, 0.6697], ["Nb", 0.6745, 0.4244, 0.8833], ["O", 0.0354, 0.8107, 0.8954], ["Zr", 0.2458, 0.5537, 0.8235], ["O", 0.9724, 0.7374, 0.8383], ["N", 0.3078, 0.1728, 0.9558], ["N", 0.1857, 0.418, 0.7832], ["O", 0.6631, 0.9015, 0.7268], ["O", 0.6594, 0.2883, 0.7871], ["O", 0.3002, 0.6463, 0.6701], ["Nb", 0.6631, 0.0182, 0.6926], ["O", 0.0037, 0.5018, 0.957], ["O", 0.8297, 0.1498, 0.6727], ["O", 0.9237, 0.1674, 0.7345], ["N", 0.3125, 0.0428, 0.7334], ["O", 0.6808, 0.8103, 0.7793], ["Zr", 0.8512, 0.9592, 0.7569], ["O", 0.9792, 0.023, 0.8988], ["Zr", 0.3369, 0.8415, 0.9338], ["N", 0.9294, 0.5003, 0.7831], ["N", 0.1416, 0.831, 0.9532], ["O", 0.7306, 0.3602, 0.8495], ["Nb", 0.6609, 0.6449, 0.9356], ["N", 0.3412, 0.7993, 0.7246], ["Zr", 0.6305, 0.6534, 0.8132], ["Zr", 0.4362, 0.0913, 0.8715], ["N", 0.1496, 0.6415, 0.9058], ["Zr", 0.8393, 0.7776, 0.8718], ["O", 0.812, 0.1321, 0.9589], ["O", 0.748, 0.0685, 0.9005], ["N", 0.8359, 0.6943, 0.6752], ["Nb", 0.1895, 0.0253, 0.7661], ["O", 0.0479, 0.5094, 0.8422], ["Zr", 0.6712, 0.6959, 0.7004], ["O", 0.3413, 0.0326, 0.7922], ["O", 0.7893, 0.6189, 0.9014], ["O", 0.2969, 0.654, 0.9571], ["Zr", 0.6205, 0.8989, 0.8762], ["Zr", 0.3819, 0.398, 0.8691], ["O", 0.5279, 0.965, 0.7785], ["O", 0.4813, 0.973, 0.96], ["O", 0.5141, 0.494, 0.7856], ["Zr", 0.4948, 0.3373, 0.6987], ["N", 0.5, 0.508, 0.6751], ["Nb", 0.1505, 0.4994, 0.9307], ["Nb", 0.725, 0.4494, 0.7612], ["O", 0.4589, 0.6013, 0.7309], ["N", 0.8111, 0.6443, 0.9576], ["Zr", 0.0621, 0.1762, 0.7003], ["Zr", 0.1468, 0.9987, 0.9272], ["Zr", 0.3862, 0.885, 0.8155], ["Zr", 0.0122, 0.8596, 0.7012], ["O", 0.4988, 0.4982, 0.961], ["Zr", 0.4865, 0.7867, 0.7544], ["O", 0.2501, 0.4361, 0.8997], ["Zr", 0.1382, 0.7285, 0.8627], ["Zr", 0.3147, 0.4968, 0.6936], ["Nb", 0.3643, 0.9975, 0.694], ["O", 0.9955, 0.0306, 0.7902], ["Zr", 0.76, 0.2468, 0.928], ["N", 0.8173, 0.391, 0.7328], ["O", 0.4565, 0.2732, 0.8566], ["O", 0.1652, 0.3312, 0.6688], ["O", 0.2901, 0.3163, 0.7174], ["O", 0.984, 0.3196, 0.9136], ["N", 0.3761, 0.1576, 0.6732], ["N", 0.6696, 0.7996, 0.9589], ["O", 0.6639, 0.8434, 0.6716], ["O", 0.993, 0.9962, 0.9573], ["Nb", 0.994, 0.6948, 0.797], ["N", 0.1458, 0.4906, 0.721], ["O", 0.4238, 0.5483, 0.8382], ["O", 0.6884, 0.582, 0.8507], ["O", 0.3212, 0.7269, 0.8501], ["O", 0.5817, 0.0963, 0.7206], ["O", 0.8322, 0.4378, 0.9069], ["O", 0.2431, 0.209, 0.9], ["O", 0.2436, 0.217, 0.7816], ["O", 0.6893, 0.3059, 0.9604], ["O", 0.6666, 0.3613, 0.6718], ["O", 0.685, 0.5295, 0.7222], ["Zr", 0.0699, 0.2301, 0.8887], ["O", 0.7206, 0.8333, 0.8431], ["Zr", 0.8152, 0.972, 0.935], ["Zr", 0.3496, 0.4067, 0.7613], ["N", 0.1423, 0.294, 0.8443], ["O", 0.3977, 0.707, 0.7948], ["O", 0.0647, 0.0365, 0.7319], ["O", 0.5153, 0.3111, 0.745], ["N", 0.7115, 0.7992, 0.9028], ["Zr", 0.5051, 0.1234, 0.761], ["Nb", 0.1804, 0.6714, 0.7039], ["Nb", 0.3416, 0.3396, 0.9379], ["O", 0.0161, 0.6773, 0.7179], ["O", 0.7826, 0.6196, 0.7885], ["O", 0.5965, 0.2252, 0.8998], ["N", 0.2001, 0.3647, 0.9566], ["N", 0.0562, 0.8361, 0.7685], ["N", 0.1915, 0.8512, 0.6757], ["Zr", 0.8652, 0.3676, 0.8196], ["O", 0.271, 0.9314, 0.8484], ["O", 0.4597, 0.8353, 0.9011], ["O", 0.3173, 0.9923, 0.9072], ["Zr", 0.965, 0.6461, 0.9294], ["Zr", 0.8436, 0.512, 0.6944], ["Zr", 0.9833, 0.3731, 0.7524], ["N", 0.5115, 0.9805, 0.6687], ["N", 0.0165, 0.0145, 0.6736], ["O", 0.837, 0.8095, 0.7283], ["O", 0.5406, 0.0081, 0.8472]]}, "definitions": "The barrier for holes is the channel's valence edge less the insulator's, and that for electrons is the insulator's conduction edge less the channel's. By our own rule, the glass's valence edge passes over one filled level for every 20 anions, which in oxides usually puts it 0.2 to 0.7 eV under the highest, and with nitrogen can put it further. Its conduction edge passes over up to as many empty levels that are spread over fewer than ten atoms.", "run_times": ["r²SCAN and HSE06 on the channel's crystal (4 atoms): 11 s on 16 vCPUs (Intel Xeon).", "melt, quench and vibrations of the glass with PET-MAD, 6 runs (106 atoms): 2,060 to 2,138 s each on 4 vCPUs (AMD EPYC).", "r²SCAN relaxation of the glass in the DFT code, 6 runs (106 atoms): 208 to 1,317 s each on 16 vCPUs (AMD EPYC, Intel Xeon).", "levels of the glass in the DFT code, once with HSE06 and twice with dielectric-dependent PBE0, 6 runs (106 atoms): 224 to 548 s each on 16 vCPUs (AMD EPYC, Intel Xeon).", "melt and quench of the insulator on the channel with PET-MAD, 10 runs (282 atoms): 804 to 4,902 s each on 16 vCPUs (AMD EPYC, Intel Xeon).", "r²SCAN relaxation of the stack in the DFT code, 10 runs (372 atoms): 302 to 937 s each on 16 vCPUs (AMD EPYC, Intel Xeon)."]}